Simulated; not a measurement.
{"material": "PtSi on GaAs(110)", "family": "semiconductors under one contact", "design": {"semiconductor": "GaAs", "face": "(110)", "contact": "PtSi"}, "name": "PtSi on GaAs(110)", "semiconductor": "GaAs", "semiconductor_face": "(110)", "contact": "PtSi", "contact_structure": "MnP type", "contact_space_group": "Pnma", "spin": "none, so any magnetic order is left out", "terminating_element": null, "segregated_element": null, "method": "Periodic cells of alternating semiconductor and contact, each with two interfaces and its own orientation of the contact, which takes the strain. The learned potential PET-MAD chose each cell's endings and arrangement. Our DFT code then relaxed all but the semiconductor's middle in r²SCAN (PAW, 480 eV). A barrier joins r²SCAN's Fermi level to the bulk's HSE06 band edges through the electrostatic potential in that middle, with spin–orbit coupling in the valence edge. It and the interface energy are means of the cell's two interfaces. The interface energy is against the bulk semiconductor and the strained contact, whose strain energy is the learned potential's, at the chemical potentials given, which are in the middle of any range that is left free, and against the pure element for any added atoms. That with no reservoir has each cell at the potentials that favour it least, of those that the two crystals allow. A relaxation has settled once its forces are under 0.12 eV/Å and the next step promises under 0.03 eV, or once they are under 0.35 eV/Å and two steps have gained under 0.03 eV.", "check_against_measurements": {"summary": "The calculated electron barriers were compared with 84 published values, for cleanly laid metals and a few silicides on 16 semiconductors, and their difference between two semiconductors under one contact was 0.42 eV off (root mean square), or 0.38 eV without two partly finished cases. Diamond, SiC, GaN and ZnO were then set aside, as their barriers had been 0.6 to 1.2 eV off in separate checks of changing the contact, and on the other eleven it was 0.30 eV off, against 0.58 eV for predicting none, with barriers that were 0.16 eV too low on average, and nearly 0.4 eV on ZnS, ZnTe and CdTe. The difference between two contacts on one III–V crystal was worse than predicting none, and so was that between two nitrides or other such compounds on Si or Ge. On Ge, counting a later comparison, six of the seven contacts that were calculated under 0.35 eV measure 0.49 to 0.60. The ordered alloys, InAs, GaSb, AlSb, AlP, BP, BAs, BeTe, CdSe, the polar faces of CdS, compound contacts on any of these but Si and Ge, hole barriers, interface energies and the effect of changing the face are unchecked.", "properties": {"electron barrier": {"bar": "missed, with an error in a change of 0.42 eV, against a bar of 0.40 and 1.50 for predicting no change, once two partly finished cases are counted", "least_change_taken_as_resolved": "0.45 eV"}}, "failed": {"a barrier's change between two contacts on one III–V crystal": "an error in a change of 0.22 eV, against a bar of 0.40 and 0.17 for predicting no change", "a barrier's change between two nitrides or other such compounds on Si or Ge": "an error in a change of 0.36 eV, against a bar of 0.40 and 0.26 for predicting no change"}}, "notes": ["arsenic's chemical potential is against its layers as r²SCAN relaxed them, which lie much further apart than in grey arsenic", "every interface is clean and at 0 K; the search lets the outer 3 to 4 Å of each crystal mix, which for a reactive metal can take up most or all of the contact, as that may be only 11 Å thick", "the search is short and can miss the lowest arrangement, and the barriers have no image lowering or band bending", "the k-mesh is shifted to leave out the zone's centre, so states at a band's very edge aren't sampled; a negative barrier means that the Fermi level lies in the band, and its size is rough", "VASP supplied the band edges' small steps from the k-mesh to the true extrema, and the spin–orbit shift"], "electron_barrier_eV": 0.65, "hole_barrier_eV": 0.57, "hse06_band_gap_eV": 1.23, "interface_energy_J_per_m2": 0.82, "interface_energy_with_no_reservoir_J_per_m2": 1.18, "values_are": "means over the cells", "cells_without_a_result": 0, "barrier_standard_error_eV": 0.09, "barrier_standard_error_is": "from the difference between a cell's two interfaces", "chemical_potentials_against_the_elements_eV": {"Ga": -0.45, "As": -0.45, "Pt": -0.69, "Si": -0.69}, "cells": [{"contact_face": "(111)", "contact_strains_percent": [4.7, -2.6], "area_angstrom2": 45.5, "formula": "As25Ga27Pt18Si15", "electron_barrier_eV": 0.73, "hole_barrier_eV": 0.5, "interface_energy_J_per_m2": 0.65, "rough_electron_barriers_at_the_semiconductors_upper_and_lower_faces_from_the_field_in_its_middle_eV": [0.86, 0.59], "k_mesh": [4, 4, 1], "largest_force_eV_per_angstrom": 0.099, "relaxation_settled": true, "thickest_mixed_layer_angstrom": 0.7, "contact_atoms": 33, "contact_atoms_over_3.6_angstrom_from_the_semiconductors": 16, "structure_from_the_learned_potential": {"lattice_angstrom": [[4.01, 5.671, 0.0], [-4.01, 5.671, 0.0], [-2.885, -0.903, 37.065]], "species": ["Pt", "Pt", "Si", "Si", "Pt", "Si", "Pt", "Ga", "Pt", "Pt", "Ga", "Ga", "As", "As", "As", "As", "Ga", "Ga", "Ga", "Ga", "As", "As", "Ga", "As", "Ga", "As", "Ga", "As", "Ga", "As", "Ga", "As", "Ga", "As", "Ga", "As", "Ga", "As", "Ga", "As", "Ga", "As", "Ga", "As", "Ga", "As", "Ga", "As", "Ga", "As", "As", "As", "Ga", "Ga", "Ga", "As", "As", "Ga", "As", "Ga", "Ga", "Pt", "Pt", "Si", "Pt", "Si", "Pt", "Si", "Si", "Pt", "Pt", "Si", "Pt", "Pt", "Si", "Si", "Si", "Pt", "Pt", "Si", "Pt", "Pt", "Si", "Si", "Si"], "cartesian_positions_angstrom": [[2.432, 6.964, -16.425], [-0.015, 3.727, -16.078], [-1.822, 5.816, -15.207], [0.847, 8.089, -14.906], [-1.602, 8.265, -14.874], [1.58, 5.136, -14.877], [-0.075, 10.726, -14.598], [-0.017, 1.912, -14.243], [-1.642, 3.82, -13.66], [-0.033, 6.257, -13.562], [-1.781, 8.503, -12.296], [1.345, 7.818, -12.128], [0.123, 10.084, -12.126], [0.201, 4.359, -12.011], [-1.947, 7.156, -10.136], [1.985, 7.007, -9.953], [0.08, 11.41, -10.047], [-0.045, 5.61, -9.905], [-1.986, 8.498, -8.054], [1.982, 8.512, -8.006], [0.005, 9.948, -8.055], [-0.009, 4.197, -7.955], [0.0, 0.0, -6.015], [-2.005, 7.088, -6.015], [0.0, 5.671, -6.015], [2.005, 7.088, -6.015], [2.005, 2.835, -4.01], [0.0, 9.924, -4.01], [-2.005, 2.835, -4.01], [0.0, 4.253, -4.01], [-4.01, 5.671, -2.005], [-2.005, 7.088, -2.005], [0.0, 5.671, -2.005], [2.005, 7.088, -2.005], [2.005, 2.835, 0.0], [0.0, 9.924, 0.0], [-2.005, 2.835, 0.0], [0.0, 4.253, 0.0], [0.0, 0.0, 2.005], [-2.005, 7.088, 2.005], [0.0, 5.671, 2.005], [2.005, 7.088, 2.005], [-2.005, 8.506, 4.01], [0.0, 9.924, 4.01], [-2.005, 2.835, 4.01], [0.0, 4.253, 4.01], [0.0, 0.0, 6.015], [-2.005, 7.088, 6.015], [0.0, 5.671, 6.015], [2.005, 7.088, 6.015], [-0.008, 4.246, 7.974], [0.006, 9.967, 8.15], [-1.988, 8.541, 7.986], [1.988, 8.512, 8.016], [-0.022, 5.851, 9.807], [2.073, 7.041, 9.994], [-2.095, 7.071, 9.958], [0.003, 11.161, 10.46], [-0.038, 4.372, 11.759], [-1.943, 8.737, 11.693], [1.804, 8.681, 11.743], [-0.066, 10.029, 12.726], [-2.569, 6.784, 13.299], [-0.18, 2.866, 13.786], [-0.071, 5.366, 14.098], [2.334, 5.428, 14.153], [1.467, 7.904, 14.269], [-0.92, 8.156, 14.17], [-2.381, 4.698, 14.573], [-0.237, 1.179, 15.603], [1.409, 3.519, 15.74], [-0.414, 5.524, 16.457], [-0.227, 8.003, 16.742], [-2.739, 4.796, 17.007], [2.132, 7.894, 16.922], [2.884, 4.977, 16.893], [-2.52, 7.284, 17.314], [-0.335, 3.656, 18.105], [1.244, 6.01, 18.343], [-0.558, 8.035, 19.167], [-0.363, 10.524, 19.43], [-2.887, 7.383, 19.728], [-2.002, 4.63, 19.545], [-1.26, 1.782, 19.614], [1.323, 4.174, 20.029]]}, "structure_relaxed_in_r2scan": {"lattice_angstrom": [[4.01, 5.671, 0.0], [-4.01, 5.671, 0.0], [-2.902, -0.878, 37.052]], "species": ["Pt", "Pt", "Si", "Si", "Pt", "Si", "Pt", "Ga", "Pt", "Pt", "Ga", "Ga", "As", "As", "As", "As", "Ga", "Ga", "Ga", "Ga", "As", "As", "Ga", "As", "Ga", "As", "Ga", "As", "Ga", "As", "Ga", "As", "Ga", "As", "Ga", "As", "Ga", "As", "Ga", "As", "Ga", "As", "Ga", "As", "Ga", "As", "Ga", "As", "Ga", "As", "As", "As", "Ga", "Ga", "Ga", "As", "As", "Ga", "As", "Ga", "Ga", "Pt", "Pt", "Si", "Pt", "Si", "Pt", "Si", "Si", "Pt", "Pt", "Si", "Pt", "Pt", "Si", "Si", "Si", "Pt", "Pt", "Si", "Pt", "Pt", "Si", "Si", "Si"], "cartesian_positions_angstrom": [[2.392, 6.978, -16.477], [0.008, 3.693, -16.108], [-1.841, 5.826, -15.164], [0.842, 8.072, -14.894], [-1.611, 8.243, -14.843], [1.566, 5.137, -14.928], [-0.098, 10.717, -14.6], [-0.046, 1.89, -14.28], [-1.641, 3.797, -13.662], [-0.025, 6.226, -13.571], [-1.78, 8.502, -12.286], [1.366, 7.763, -12.154], [0.119, 10.112, -12.135], [0.193, 4.373, -11.995], [-1.95, 7.175, -10.109], [1.984, 7.013, -9.937], [0.084, 11.416, -10.048], [-0.05, 5.617, -9.888], [-1.982, 8.5, -8.045], [1.983, 8.509, -7.996], [0.01, 9.957, -8.054], [-0.012, 4.201, -7.946], [0.0, 0.0, -6.015], [-2.005, 7.088, -6.015], [0.0, 5.671, -6.015], [2.005, 7.088, -6.015], [2.005, 2.835, -4.01], [0.0, 9.924, -4.01], [-2.005, 2.835, -4.01], [0.0, 4.253, -4.01], [-4.01, 5.671, -2.005], [-2.005, 7.088, -2.005], [0.0, 5.671, -2.005], [2.005, 7.088, -2.005], [2.005, 2.835, 0.0], [0.0, 9.924, 0.0], [-2.005, 2.835, 0.0], [0.0, 4.253, 0.0], [0.0, 0.0, 2.005], [-2.005, 7.088, 2.005], [0.0, 5.671, 2.005], [2.005, 7.088, 2.005], [-2.005, 8.506, 4.01], [0.0, 9.924, 4.01], [-2.005, 2.835, 4.01], [0.0, 4.253, 4.01], [0.0, 0.0, 6.015], [-2.005, 7.088, 6.015], [0.0, 5.671, 6.015], [2.005, 7.088, 6.015], [-0.005, 4.252, 7.977], [0.009, 9.967, 8.131], [-1.988, 8.548, 7.969], [1.99, 8.51, 8.014], [0.003, 5.852, 9.814], [2.092, 7.043, 9.997], [-2.07, 7.067, 9.918], [0.034, 11.147, 10.456], [-0.031, 4.322, 11.734], [-1.905, 8.711, 11.683], [1.81, 8.671, 11.769], [-0.065, 10.025, 12.736], [-2.533, 6.751, 13.292], [-0.129, 2.82, 13.777], [-0.06, 5.329, 14.088], [2.319, 5.397, 14.14], [1.491, 7.958, 14.315], [-0.904, 8.141, 14.15], [-2.378, 4.72, 14.579], [-0.256, 1.132, 15.556], [1.398, 3.494, 15.749], [-0.398, 5.493, 16.435], [-0.246, 7.989, 16.734], [-2.755, 4.858, 17.037], [2.118, 7.876, 16.879], [2.876, 4.956, 16.884], [-2.548, 7.31, 17.319], [-0.396, 3.628, 18.073], [1.222, 6.0, 18.303], [-0.574, 8.106, 19.154], [-0.396, 10.591, 19.467], [-2.911, 7.487, 19.758], [-2.039, 4.651, 19.511], [-1.285, 1.761, 19.573], [1.276, 4.239, 20.014]]}}, {"contact_face": "(010)", "contact_strains_percent": [1.1, 1.0], "area_angstrom2": 68.2, "formula": "As39Ga41Pt37Si33", "electron_barrier_eV": 0.71, "hole_barrier_eV": 0.52, "interface_energy_J_per_m2": 0.92, "k_mesh": [6, 2, 1], "largest_force_eV_per_angstrom": 0.074, "relaxation_settled": true, "thickest_mixed_layer_angstrom": 1.2, "contact_atoms": 70, "contact_atoms_over_3.6_angstrom_from_the_semiconductors": 48, "structure_from_the_learned_potential": {"lattice_angstrom": [[0.0, 5.671, 0.0], [-12.029, 0.0, 0.0], [0.75, -0.044, 42.672]], "species": ["Pt", "Si", "Pt", "Si", "Si", "Pt", "Si", "Pt", "Pt", "Pt", "Si", "Pt", "Pt", "Si", "Si", "Ga", "Pt", "Ga", "Ga", "As", "As", "Ga", "As", "As", "As", "As", "Ga", "Ga", "Ga", "Ga", "Ga", "Ga", "As", "As", "As", "Ga", "As", "Ga", "As", "Ga", "As", "Ga", "As", "Ga", "As", "Ga", "As", "Ga", "As", "Ga", "As", "Ga", "As", "Ga", "As", "Ga", "As", "Ga", "As", "Ga", "As", "Ga", "As", "Ga", "As", "Ga", "As", "Ga", "As", "Ga", "As", "Ga", "As", "Ga", "As", "Ga", "As", "As", "As", "As", "Ga", "Ga", "Ga", "Ga", "Ga", "Ga", "As", "As", "As", "As", "Ga", "Ga", "As", "As", "Ga", "Ga", "Si", "Si", "Pt", "Pt", "Pt", "Pt", "Si", "Pt", "Si", "Pt", "Si", "Si", "Pt", "Pt", "Pt", "Pt", "Si", "Si", "Si", "Si", "Pt", "Pt", "Si", "Si", "Pt", "Pt", "Pt", "Pt", "Si", "Si", "Pt", "Pt", "Si", "Si", "Si", "Si", "Pt", "Pt", "Si", "Si", "Pt", "Pt", "Pt", "Pt", "Si", "Si", "Pt", "Pt", "Si", "Si", "Si", "Si", "Pt", "Pt"], "cartesian_positions_angstrom": [[-7.627, 5.556, -16.434], [-9.256, 3.753, -16.212], [-7.038, 2.738, -16.258], [-11.417, 0.847, -16.161], [-5.316, 0.872, -16.208], [-1.051, 2.658, -16.005], [-3.321, 3.647, -15.982], [-1.649, 5.496, -15.947], [-10.006, 5.419, -14.677], [-10.578, 2.562, -14.607], [-6.304, 4.531, -14.646], [-4.864, 2.528, -14.479], [-4.062, 5.402, -14.427], [-0.119, 4.436, -14.361], [-2.522, 1.623, -14.242], [-8.272, 1.62, -14.319], [-6.531, 0.578, -13.046], [-10.014, 2.982, -12.206], [-2.082, 2.649, -12.045], [-3.922, 4.296, -12.078], [-0.154, 4.18, -11.994], [-5.929, 2.835, -11.964], [-7.888, 4.381, -12.016], [-9.988, 1.48, -10.158], [-5.989, 1.379, -9.984], [-2.042, 1.395, -9.979], [-0.007, 5.751, -10.056], [-4.002, 5.62, -9.998], [-8.023, 5.69, -9.961], [-10.031, 2.815, -8.061], [-1.987, 2.854, -8.01], [-6.014, 2.844, -8.001], [-12.006, 4.276, -8.064], [-4.005, 4.231, -7.997], [-8.036, 4.239, -7.999], [0.0, 0.0, -6.015], [-2.005, 1.418, -6.015], [-8.019, 0.0, -6.015], [-10.024, 1.418, -6.015], [-4.01, 0.0, -6.015], [-6.015, 1.418, -6.015], [-10.024, 2.835, -4.01], [0.0, 4.253, -4.01], [-6.015, 2.835, -4.01], [-8.019, 4.253, -4.01], [-2.005, 2.835, -4.01], [-4.01, 4.253, -4.01], [-8.019, 0.0, -2.005], [-10.024, 1.418, -2.005], [-4.01, 0.0, -2.005], [-6.015, 1.418, -2.005], [0.0, 0.0, -2.005], [-2.005, 1.418, -2.005], [-6.015, 2.835, 0.0], [-8.019, 4.253, 0.0], [-2.005, 2.835, 0.0], [-4.01, 4.253, 0.0], [-10.024, 2.835, 0.0], [-12.029, 4.253, 0.0], [-4.01, 0.0, 2.005], [-6.015, 1.418, 2.005], [0.0, 0.0, 2.005], [-2.005, 1.418, 2.005], [-8.019, 0.0, 2.005], [-10.024, 1.418, 2.005], [-2.005, 2.835, 4.01], [-4.01, 4.253, 4.01], [-10.024, 2.835, 4.01], [-12.029, 4.253, 4.01], [-6.015, 2.835, 4.01], [-8.019, 4.253, 4.01], [0.0, 0.0, 6.015], [-2.005, 1.418, 6.015], [-8.019, 0.0, 6.015], [-10.024, 1.418, 6.015], [-4.01, 0.0, 6.015], [-6.015, 1.418, 6.015], [-8.001, 4.252, 8.014], [-0.004, 4.241, 8.02], [-4.028, 4.255, 8.035], [-10.013, 2.845, 8.019], [-2.023, 2.839, 8.018], [-6.013, 2.822, 8.033], [-0.005, 5.714, 9.985], [-7.969, 5.682, 10.006], [-4.076, 5.678, 10.042], [-9.991, 1.376, 9.98], [-2.045, 1.371, 9.989], [-6.021, 1.493, 10.104], [-12.022, 4.167, 11.885], [-9.912, 2.841, 11.9], [-1.971, 2.73, 11.986], [-8.043, 4.415, 12.073], [-3.981, 4.262, 12.132], [-6.091, 2.832, 12.232], [-7.428, 1.607, 14.005], [-1.798, 1.521, 14.103], [-11.399, 4.434, 14.134], [-9.174, 5.421, 14.178], [-4.015, 2.549, 14.205], [-3.27, 5.34, 14.274], [-9.904, 2.554, 14.407], [-2.609, 3.609, 15.81], [-0.841, 5.453, 15.775], [-4.676, 0.852, 15.757], [-0.365, 2.611, 15.774], [-10.596, 0.759, 15.821], [-8.413, 3.755, 15.799], [-6.892, 5.602, 16.034], [-6.229, 2.734, 16.086], [-3.225, 5.514, 17.506], [-9.281, 5.496, 17.727], [-1.601, 1.647, 17.612], [-7.633, 1.632, 17.653], [-11.568, 4.469, 17.598], [-5.502, 4.498, 17.635], [-3.877, 2.68, 17.747], [-9.914, 2.67, 17.476], [-4.581, 0.812, 19.36], [-10.643, 0.839, 19.411], [-0.908, 5.475, 19.379], [-6.904, 5.449, 19.404], [-0.201, 2.64, 19.372], [-6.252, 2.617, 19.443], [-2.505, 3.674, 19.434], [-8.583, 3.636, 19.361], [-3.218, 5.525, 21.145], [-9.26, 5.516, 21.165], [-1.576, 1.654, 21.176], [-7.633, 1.644, 21.182], [-11.567, 4.483, 21.174], [-5.52, 4.485, 21.159], [-3.886, 2.694, 21.216], [-9.936, 2.682, 21.178], [-4.583, 0.839, 22.934], [-10.659, 0.826, 22.923], [-0.898, 5.466, 22.955], [-6.905, 5.453, 22.9], [-0.218, 2.634, 22.986], [-6.244, 2.619, 22.95], [-2.507, 3.648, 22.985], [-8.589, 3.658, 22.972], [-3.179, 5.514, 24.683], [-9.297, 5.52, 24.634], [-1.561, 1.645, 24.802], [-7.663, 1.66, 24.689], [-11.628, 4.491, 24.809], [-5.462, 4.474, 24.618], [-3.864, 2.675, 24.77], [-9.974, 2.689, 24.822]]}, "structure_relaxed_in_r2scan": {"lattice_angstrom": [[0.0, 5.671, 0.0], [-12.029, 0.0, 0.0], [0.78, -0.054, 42.665]], "species": ["Pt", "Si", "Pt", "Si", "Si", "Pt", "Si", "Pt", "Pt", "Pt", "Si", "Pt", "Pt", "Si", "Si", "Ga", "Pt", "Ga", "Ga", "As", "As", "Ga", "As", "As", "As", "As", "Ga", "Ga", "Ga", "Ga", "Ga", "Ga", "As", "As", "As", "Ga", "As", "Ga", "As", "Ga", "As", "Ga", "As", "Ga", "As", "Ga", "As", "Ga", "As", "Ga", "As", "Ga", "As", "Ga", "As", "Ga", "As", "Ga", "As", "Ga", "As", "Ga", "As", "Ga", "As", "Ga", "As", "Ga", "As", "Ga", "As", "Ga", "As", "Ga", "As", "Ga", "As", "As", "As", "As", "Ga", "Ga", "Ga", "Ga", "Ga", "Ga", "As", "As", "As", "As", "Ga", "Ga", "As", "As", "Ga", "Ga", "Si", "Si", "Pt", "Pt", "Pt", "Pt", "Si", "Pt", "Si", "Pt", "Si", "Si", "Pt", "Pt", "Pt", "Pt", "Si", "Si", "Si", "Si", "Pt", "Pt", "Si", "Si", "Pt", "Pt", "Pt", "Pt", "Si", "Si", "Pt", "Pt", "Si", "Si", "Si", "Si", "Pt", "Pt", "Si", "Si", "Pt", "Pt", "Pt", "Pt", "Si", "Si", "Pt", "Pt", "Si", "Si", "Si", "Si", "Pt", "Pt"], "cartesian_positions_angstrom": [[-7.639, 5.552, -16.426], [-9.274, 3.754, -16.248], [-7.069, 2.716, -16.262], [-11.464, 0.883, -16.195], [-5.354, 0.873, -16.201], [-1.072, 2.68, -16.004], [-3.344, 3.67, -16.02], [-1.672, 5.501, -15.95], [-10.073, 5.42, -14.739], [-10.585, 2.602, -14.629], [-6.302, 4.482, -14.702], [-4.839, 2.513, -14.505], [-4.089, 5.385, -14.428], [-0.163, 4.468, -14.342], [-2.523, 1.59, -14.233], [-8.331, 1.564, -14.336], [-6.555, 0.511, -13.11], [-9.952, 3.066, -12.206], [-2.086, 2.614, -12.057], [-3.942, 4.257, -12.064], [-0.172, 4.147, -11.99], [-5.934, 2.748, -11.979], [-7.816, 4.37, -11.939], [-9.99, 1.499, -10.18], [-5.963, 1.394, -9.931], [-2.039, 1.382, -9.974], [0.006, 5.746, -10.069], [-4.004, 5.605, -9.999], [-8.009, 5.733, -9.938], [-10.031, 2.819, -8.063], [-1.977, 2.845, -8.011], [-6.002, 2.863, -7.98], [-12.002, 4.28, -8.063], [-3.99, 4.23, -7.987], [-8.035, 4.244, -7.997], [0.0, 0.0, -6.015], [-2.005, 1.418, -6.015], [-8.019, 0.0, -6.015], [-10.024, 1.418, -6.015], [-4.01, 0.0, -6.015], [-6.015, 1.418, -6.015], [-10.024, 2.835, -4.01], [0.0, 4.253, -4.01], [-6.015, 2.835, -4.01], [-8.019, 4.253, -4.01], [-2.005, 2.835, -4.01], [-4.01, 4.253, -4.01], [-8.019, 0.0, -2.005], [-10.024, 1.418, -2.005], [-4.01, 0.0, -2.005], [-6.015, 1.418, -2.005], [0.0, 0.0, -2.005], [-2.005, 1.418, -2.005], [-6.015, 2.835, 0.0], [-8.019, 4.253, 0.0], [-2.005, 2.835, 0.0], [-4.01, 4.253, 0.0], [-10.024, 2.835, 0.0], [-12.029, 4.253, 0.0], [-4.01, 0.0, 2.005], [-6.015, 1.418, 2.005], [0.0, 0.0, 2.005], [-2.005, 1.418, 2.005], [-8.019, 0.0, 2.005], [-10.024, 1.418, 2.005], [-2.005, 2.835, 4.01], [-4.01, 4.253, 4.01], [-10.024, 2.835, 4.01], [-12.029, 4.253, 4.01], [-6.015, 2.835, 4.01], [-8.019, 4.253, 4.01], [0.0, 0.0, 6.015], [-2.005, 1.418, 6.015], [-8.019, 0.0, 6.015], [-10.024, 1.418, 6.015], [-4.01, 0.0, 6.015], [-6.015, 1.418, 6.015], [-8.004, 4.253, 8.016], [-0.013, 4.243, 8.011], [-4.037, 4.267, 8.044], [-10.02, 2.851, 8.014], [-2.037, 2.852, 8.004], [-6.013, 2.825, 8.031], [-0.021, 5.717, 9.971], [-7.972, 5.702, 9.993], [-4.086, 5.692, 10.06], [-10.007, 1.376, 9.97], [-2.057, 1.38, 9.967], [-6.031, 1.516, 10.11], [-12.038, 4.151, 11.847], [-9.904, 2.845, 11.888], [-1.988, 2.723, 11.977], [-8.061, 4.438, 12.051], [-4.019, 4.253, 12.163], [-6.143, 2.843, 12.26], [-7.462, 1.611, 14.051], [-1.738, 1.441, 14.059], [-11.407, 4.432, 14.086], [-9.19, 5.4, 14.201], [-3.927, 2.492, 14.172], [-3.305, 5.318, 14.31], [-9.912, 2.558, 14.403], [-2.607, 3.58, 15.817], [-0.812, 5.436, 15.748], [-4.66, 0.881, 15.796], [-0.382, 2.603, 15.774], [-10.608, 0.766, 15.811], [-8.411, 3.756, 15.797], [-6.856, 5.601, 16.047], [-6.237, 2.732, 16.086], [-3.191, 5.496, 17.51], [-9.283, 5.491, 17.678], [-1.588, 1.646, 17.63], [-7.639, 1.628, 17.649], [-11.576, 4.453, 17.601], [-5.465, 4.481, 17.62], [-3.884, 2.652, 17.724], [-9.924, 2.662, 17.478], [-4.557, 0.808, 19.353], [-10.637, 0.831, 19.377], [-0.91, 5.458, 19.38], [-6.884, 5.424, 19.352], [-0.196, 2.624, 19.39], [-6.262, 2.586, 19.442], [-2.506, 3.671, 19.408], [-8.586, 3.64, 19.341], [-3.218, 5.531, 21.157], [-9.268, 5.516, 21.14], [-1.561, 1.643, 21.178], [-7.634, 1.625, 21.169], [-11.581, 4.474, 21.166], [-5.524, 4.475, 21.124], [-3.872, 2.693, 21.184], [-9.927, 2.686, 21.167], [-4.572, 0.832, 22.938], [-10.64, 0.824, 22.918], [-0.89, 5.462, 22.962], [-6.917, 5.427, 22.86], [-0.211, 2.626, 22.97], [-6.238, 2.592, 22.915], [-2.507, 3.655, 22.97], [-8.583, 3.658, 22.944], [-3.181, 5.529, 24.694], [-9.288, 5.53, 24.647], [-1.555, 1.657, 24.791], [-7.64, 1.644, 24.662], [-11.618, 4.49, 24.8], [-5.471, 4.47, 24.582], [-3.865, 2.684, 24.734], [-9.956, 2.704, 24.762]]}}, {"contact_face": "(101)", "contact_strains_percent": [4.6, -1.9], "area_angstrom2": 90.9, "formula": "As50Ga52Pt49Si48", "electron_barrier_eV": 0.52, "hole_barrier_eV": 0.7, "interface_energy_J_per_m2": 0.88, "rough_electron_barriers_at_the_semiconductors_upper_and_lower_faces_from_the_field_in_its_middle_eV": [0.75, 0.29], "k_mesh": [4, 2, 1], "largest_force_eV_per_angstrom": 0.098, "relaxation_settled": true, "thickest_mixed_layer_angstrom": 0.1, "contact_atoms": 97, "contact_atoms_over_3.6_angstrom_from_the_semiconductors": 67, "structure_from_the_learned_potential": {"lattice_angstrom": [[8.019, 0.0, 0.0], [0.0, 11.341, 0.0], [-0.386, -1.978, 42.376]], "species": ["Pt", "Pt", "Pt", "Pt", "Pt", "Si", "Pt", "Si", "Si", "Si", "Si", "Si", "Si", "Si", "Si", "Si", "Si", "Si", "Pt", "Pt", "Pt", "Pt", "Pt", "Pt", "Ga", "Ga", "As", "Ga", "Ga", "As", "As", "As", "As", "As", "As", "Ga", "Ga", "Ga", "Ga", "Ga", "Ga", "Ga", "Ga", "As", "As", "As", "As", "Ga", "As", "Ga", "As", "Ga", "As", "Ga", "As", "Ga", "As", "Ga", "As", "Ga", "As", "Ga", "As", "Ga", "As", "Ga", "As", "Ga", "As", "Ga", "As", "Ga", "As", "Ga", "As", "Ga", "As", "Ga", "As", "Ga", "As", "Ga", "As", "Ga", "As", "Ga", "As", "Ga", "As", "Ga", "As", "Ga", "As", "Ga", "As", "Ga", "As", "Ga", "As", "Ga", "As", "Ga", "As", "As", "As", "As", "As", "Ga", "Ga", "Ga", "Ga", "Ga", "Ga", "Ga", "As", "As", "As", "Ga", "As", "As", "As", "Ga", "Ga", "As", "Ga", "Pt", "Ga", "Pt", "Pt", "Pt", "Pt", "Pt", "Pt", "Si", "Si", "Si", "Si", "Si", "Si", "Si", "Si", "Si", "Si", "Si", "Pt", "Si", "Pt", "Pt", "Pt", "Pt", "Pt", "Pt", "Pt", "Pt", "Pt", "Pt", "Pt", "Si", "Si", "Si", "Si", "Si", "Si", "Si", "Si", "Si", "Si", "Si", "Si", "Pt", "Pt", "Pt", "Pt", "Pt", "Pt", "Pt", "Pt", "Pt", "Pt", "Pt", "Pt", "Si", "Si", "Si", "Si", "Si", "Si", "Si", "Si", "Si", "Si", "Si", "Si", "Pt", "Pt", "Pt", "Pt", "Pt", "Pt"], "cartesian_positions_angstrom": [[5.214, 6.907, -16.463], [5.283, 10.665, -16.458], [1.254, 5.362, -16.443], [1.206, 9.172, -16.419], [1.227, 1.64, -16.342], [2.809, 10.964, -16.264], [5.198, 3.185, -16.274], [2.785, 7.188, -16.22], [2.817, 3.403, -16.064], [7.53, 7.107, -15.595], [7.558, 10.811, -15.481], [7.538, 3.354, -15.362], [5.47, 8.861, -14.846], [5.384, 1.449, -14.561], [5.469, 5.242, -14.527], [2.292, 9.094, -14.185], [2.321, 5.234, -14.155], [2.217, 1.339, -14.096], [3.817, 10.939, -14.087], [3.814, 7.113, -14.016], [7.924, 5.378, -13.993], [7.742, 1.322, -13.922], [7.791, 8.801, -13.9], [3.823, 3.396, -13.739], [1.485, 7.223, -12.662], [5.54, 7.944, -12.345], [7.411, 10.754, -12.318], [5.871, 2.701, -12.225], [1.938, 2.779, -12.09], [4.975, 10.324, -11.991], [7.893, 4.092, -11.912], [1.913, 7.039, -10.184], [2.112, 1.372, -10.084], [6.052, 7.016, -10.09], [6.029, 1.589, -9.973], [8.015, 11.47, -10.028], [4.179, 11.387, -9.937], [8.005, 5.532, -9.952], [3.97, 5.883, -9.712], [1.974, 8.508, -8.071], [2.004, 2.76, -8.048], [6.015, 8.494, -8.046], [6.037, 2.888, -7.959], [8.003, 9.942, -8.09], [4.008, 9.89, -8.024], [3.984, 4.219, -7.996], [0.036, 4.214, -7.942], [0.0, 0.0, -6.015], [6.015, 7.088, -6.015], [0.0, 5.671, -6.015], [6.015, 1.418, -6.015], [4.01, 0.0, -6.015], [2.005, 7.088, -6.015], [4.01, 5.671, -6.015], [2.005, 1.418, -6.015], [2.005, 2.835, -4.01], [0.0, 9.924, -4.01], [2.005, 8.506, -4.01], [0.0, 4.253, -4.01], [6.015, 2.835, -4.01], [4.01, 9.924, -4.01], [6.015, 8.506, -4.01], [4.01, 4.253, -4.01], [4.01, 5.671, -2.005], [2.005, 1.418, -2.005], [4.01, 11.341, -2.005], [2.005, 7.088, -2.005], [8.019, 5.671, -2.005], [6.015, 1.418, -2.005], [8.019, 11.341, -2.005], [6.015, 7.088, -2.005], [6.015, 8.506, 0.0], [4.01, 4.253, 0.0], [6.015, 2.835, 0.0], [4.01, 9.924, 0.0], [2.005, 8.506, 0.0], [0.0, 4.253, 0.0], [2.005, 2.835, 0.0], [0.0, 9.924, 0.0], [0.0, 0.0, 2.005], [6.015, 7.088, 2.005], [0.0, 5.671, 2.005], [6.015, 1.418, 2.005], [4.01, 0.0, 2.005], [2.005, 7.088, 2.005], [4.01, 5.671, 2.005], [2.005, 1.418, 2.005], [2.005, 2.835, 4.01], [0.0, 9.924, 4.01], [2.005, 8.506, 4.01], [0.0, 4.253, 4.01], [6.015, 2.835, 4.01], [4.01, 9.924, 4.01], [6.015, 8.506, 4.01], [4.01, 4.253, 4.01], [4.01, 5.671, 6.015], [2.005, 1.418, 6.015], [4.01, 0.0, 6.015], [2.005, 7.088, 6.015], [0.0, 5.671, 6.015], [6.015, 1.418, 6.015], [0.0, 0.0, 6.015], [6.015, 7.088, 6.015], [7.989, 4.18, 7.916], [4.04, 9.901, 8.001], [4.036, 4.301, 8.089], [-0.005, 9.925, 8.049], [2.049, 2.917, 7.952], [2.009, 8.558, 7.973], [5.969, 2.792, 8.044], [6.024, 8.46, 8.105], [7.979, 5.674, 9.792], [3.929, 11.341, 9.956], [0.059, 11.425, 9.98], [2.061, 1.532, 9.938], [5.998, 1.359, 10.075], [1.917, 7.1, 9.917], [3.867, 5.575, 10.241], [5.955, 6.958, 10.164], [0.316, 4.234, 11.742], [3.115, 10.154, 11.958], [6.457, 2.656, 12.117], [2.326, 2.672, 12.116], [0.694, 10.686, 12.269], [2.309, 7.746, 12.293], [2.771, 5.193, 12.484], [6.671, 7.189, 12.54], [4.465, 3.194, 13.722], [0.322, 8.724, 13.852], [0.36, 1.287, 13.855], [0.172, 5.357, 13.914], [4.366, 7.046, 13.951], [4.293, 10.84, 14.028], [5.905, 1.229, 14.101], [5.817, 5.139, 14.092], [5.824, 9.001, 14.139], [2.731, 1.377, 14.452], [2.546, 5.089, 14.827], [2.668, 8.787, 14.765], [0.552, 3.274, 15.324], [0.567, 10.754, 15.428], [0.557, 7.064, 15.582], [5.326, 3.299, 16.059], [5.329, 7.114, 16.171], [2.932, 3.073, 16.235], [5.299, 10.876, 16.218], [6.904, 1.521, 16.344], [6.907, 9.086, 16.371], [6.879, 5.283, 16.391], [2.832, 10.571, 16.408], [2.902, 6.851, 16.443], [0.518, 7.223, 17.964], [0.504, 11.003, 17.887], [0.543, 3.415, 17.818], [4.522, 8.702, 17.975], [4.477, 1.147, 17.922], [4.491, 4.906, 17.923], [2.1, 9.007, 18.129], [2.089, 1.451, 18.028], [2.09, 5.203, 18.127], [6.836, 8.797, 18.828], [6.82, 1.231, 18.782], [6.828, 4.971, 18.798], [4.776, 6.881, 19.494], [4.762, 10.713, 19.514], [4.767, 3.12, 19.487], [1.494, 7.129, 20.247], [1.475, 10.937, 20.183], [1.481, 3.348, 20.148], [7.098, 6.752, 20.368], [7.098, 10.577, 20.374], [7.106, 2.994, 20.354], [3.028, 9.153, 20.436], [3.024, 1.56, 20.407], [3.047, 5.34, 20.434], [4.7, 7.259, 21.911], [4.693, 11.032, 21.942], [4.68, 3.435, 21.916], [0.618, 8.678, 21.988], [0.605, 1.118, 21.988], [0.624, 4.861, 21.962], [6.239, 9.051, 22.164], [6.241, 1.472, 22.192], [6.227, 5.221, 22.117], [2.958, 8.814, 22.847], [2.951, 1.243, 22.839], [2.945, 4.977, 22.848], [0.884, 6.884, 23.512], [0.885, 10.71, 23.58], [0.899, 3.084, 23.536], [5.625, 7.097, 24.221], [5.617, 10.913, 24.326], [5.627, 3.29, 24.253], [3.201, 6.8, 24.359], [3.225, 10.599, 24.414], [3.231, 3.015, 24.418], [7.219, 9.132, 24.451], [7.191, 1.512, 24.527], [7.209, 5.315, 24.394]]}, "structure_relaxed_in_r2scan": {"lattice_angstrom": [[8.019, 0.0, 0.0], [0.0, 11.341, 0.0], [-0.31, -1.95, 42.33]], "species": ["Pt", "Pt", "Pt", "Pt", "Pt", "Si", "Pt", "Si", "Si", "Si", "Si", "Si", "Si", "Si", "Si", "Si", "Si", "Si", "Pt", "Pt", "Pt", "Pt", "Pt", "Pt", "Ga", "Ga", "As", "Ga", "Ga", "As", "As", "As", "As", "As", "As", "Ga", "Ga", "Ga", "Ga", "Ga", "Ga", "Ga", "Ga", "As", "As", "As", "As", "Ga", "As", "Ga", "As", "Ga", "As", "Ga", "As", "Ga", "As", "Ga", "As", "Ga", "As", "Ga", "As", "Ga", "As", "Ga", "As", "Ga", "As", "Ga", "As", "Ga", "As", "Ga", "As", "Ga", "As", "Ga", "As", "Ga", "As", "Ga", "As", "Ga", "As", "Ga", "As", "Ga", "As", "Ga", "As", "Ga", "As", "Ga", "As", "Ga", "As", "Ga", "As", "Ga", "As", "Ga", "As", "As", "As", "As", "As", "Ga", "Ga", "Ga", "Ga", "Ga", "Ga", "Ga", "As", "As", "As", "Ga", "As", "As", "As", "Ga", "Ga", "As", "Ga", "Pt", "Ga", "Pt", "Pt", "Pt", "Pt", "Pt", "Pt", "Si", "Si", "Si", "Si", "Si", "Si", "Si", "Si", "Si", "Si", "Si", "Pt", "Si", "Pt", "Pt", "Pt", "Pt", "Pt", "Pt", "Pt", "Pt", "Pt", "Pt", "Pt", "Si", "Si", "Si", "Si", "Si", "Si", "Si", "Si", "Si", "Si", "Si", "Si", "Pt", "Pt", "Pt", "Pt", "Pt", "Pt", "Pt", "Pt", "Pt", "Pt", "Pt", "Pt", "Si", "Si", "Si", "Si", "Si", "Si", "Si", "Si", "Si", "Si", "Si", "Si", "Pt", "Pt", "Pt", "Pt", "Pt", "Pt"], "cartesian_positions_angstrom": [[5.211, 6.891, -16.414], [5.277, 10.636, -16.427], [1.268, 5.355, -16.418], [1.217, 9.178, -16.381], [1.236, 1.623, -16.347], [2.808, 10.975, -16.238], [5.193, 3.159, -16.267], [2.789, 7.191, -16.222], [2.824, 3.392, -16.073], [7.526, 7.086, -15.541], [7.552, 10.815, -15.463], [7.543, 3.311, -15.347], [5.473, 8.843, -14.822], [5.41, 1.446, -14.548], [5.484, 5.258, -14.452], [2.293, 9.108, -14.149], [2.333, 5.218, -14.132], [2.209, 1.32, -14.067], [3.826, 10.956, -14.074], [3.797, 7.114, -13.998], [7.951, 5.32, -13.99], [7.75, 1.309, -13.907], [7.776, 8.818, -13.888], [3.834, 3.398, -13.741], [1.451, 7.229, -12.692], [5.598, 7.945, -12.369], [7.391, 10.738, -12.312], [5.881, 2.709, -12.246], [1.916, 2.788, -12.113], [4.957, 10.31, -11.975], [7.886, 4.115, -11.864], [1.901, 7.077, -10.196], [2.108, 1.388, -10.083], [6.046, 7.036, -10.086], [6.032, 1.591, -9.978], [8.02, 11.472, -10.028], [4.17, 11.397, -9.95], [8.003, 5.568, -9.937], [3.958, 5.899, -9.722], [1.974, 8.513, -8.069], [2.006, 2.769, -8.055], [6.003, 8.498, -8.051], [6.045, 2.895, -7.969], [7.998, 9.943, -8.082], [4.002, 9.908, -8.022], [3.986, 4.225, -7.992], [0.042, 4.227, -7.94], [0.0, 0.0, -6.015], [6.015, 7.088, -6.015], [0.0, 5.671, -6.015], [6.015, 1.418, -6.015], [4.01, 0.0, -6.015], [2.005, 7.088, -6.015], [4.01, 5.671, -6.015], [2.005, 1.418, -6.015], [2.005, 2.835, -4.01], [0.0, 9.924, -4.01], [2.005, 8.506, -4.01], [0.0, 4.253, -4.01], [6.015, 2.835, -4.01], [4.01, 9.924, -4.01], [6.015, 8.506, -4.01], [4.01, 4.253, -4.01], [4.01, 5.671, -2.005], [2.005, 1.418, -2.005], [4.01, 11.341, -2.005], [2.005, 7.088, -2.005], [8.019, 5.671, -2.005], [6.015, 1.418, -2.005], [8.019, 11.341, -2.005], [6.015, 7.088, -2.005], [6.015, 8.506, 0.0], [4.01, 4.253, 0.0], [6.015, 2.835, 0.0], [4.01, 9.924, 0.0], [2.005, 8.506, 0.0], [0.0, 4.253, 0.0], [2.005, 2.835, 0.0], [0.0, 9.924, 0.0], [0.0, 0.0, 2.005], [6.015, 7.088, 2.005], [0.0, 5.671, 2.005], [6.015, 1.418, 2.005], [4.01, 0.0, 2.005], [2.005, 7.088, 2.005], [4.01, 5.671, 2.005], [2.005, 1.418, 2.005], [2.005, 2.835, 4.01], [0.0, 9.924, 4.01], [2.005, 8.506, 4.01], [0.0, 4.253, 4.01], [6.015, 2.835, 4.01], [4.01, 9.924, 4.01], [6.015, 8.506, 4.01], [4.01, 4.253, 4.01], [4.01, 5.671, 6.015], [2.005, 1.418, 6.015], [4.01, 0.0, 6.015], [2.005, 7.088, 6.015], [0.0, 5.671, 6.015], [6.015, 1.418, 6.015], [0.0, 0.0, 6.015], [6.015, 7.088, 6.015], [7.983, 4.193, 7.919], [4.033, 9.923, 8.003], [4.03, 4.307, 8.082], [-0.011, 9.936, 8.043], [2.039, 2.92, 7.963], [2.009, 8.568, 7.982], [5.964, 2.805, 8.041], [6.017, 8.476, 8.107], [7.975, 5.708, 9.788], [3.909, 11.364, 9.97], [0.048, 11.43, 9.989], [2.033, 1.552, 9.964], [5.985, 1.371, 10.063], [1.928, 7.108, 9.906], [3.872, 5.57, 10.264], [5.953, 6.993, 10.164], [0.256, 4.254, 11.712], [3.125, 10.156, 11.949], [6.438, 2.655, 12.121], [2.242, 2.635, 12.199], [0.697, 10.658, 12.279], [2.294, 7.764, 12.282], [2.69, 5.167, 12.468], [6.64, 7.198, 12.557], [4.471, 3.204, 13.747], [0.298, 8.729, 13.86], [0.353, 1.272, 13.847], [0.133, 5.292, 13.94], [4.346, 7.036, 13.967], [4.294, 10.877, 14.019], [5.92, 1.236, 14.074], [5.8, 5.138, 14.092], [5.798, 9.013, 14.107], [2.69, 1.367, 14.508], [2.566, 5.063, 14.789], [2.628, 8.755, 14.756], [0.528, 3.245, 15.33], [0.55, 10.76, 15.425], [0.523, 7.049, 15.551], [5.301, 3.306, 16.078], [5.29, 7.135, 16.19], [2.917, 3.088, 16.242], [5.273, 10.907, 16.203], [6.874, 1.529, 16.365], [6.866, 9.122, 16.362], [6.83, 5.304, 16.402], [2.822, 10.554, 16.372], [2.86, 6.829, 16.403], [0.492, 7.217, 17.94], [0.506, 11.006, 17.886], [0.535, 3.416, 17.829], [4.494, 8.675, 17.989], [4.468, 1.126, 17.94], [4.485, 4.908, 17.956], [2.078, 9.002, 18.092], [2.084, 1.456, 18.002], [2.087, 5.198, 18.091], [6.82, 8.794, 18.797], [6.816, 1.22, 18.77], [6.827, 4.968, 18.79], [4.771, 6.869, 19.502], [4.746, 10.684, 19.512], [4.752, 3.104, 19.497], [1.48, 7.113, 20.231], [1.473, 10.912, 20.177], [1.472, 3.32, 20.151], [7.105, 6.763, 20.354], [7.097, 10.588, 20.356], [7.098, 2.984, 20.34], [3.022, 9.109, 20.418], [3.032, 1.529, 20.395], [3.038, 5.311, 20.41], [4.756, 7.222, 21.896], [4.733, 10.989, 21.928], [4.729, 3.41, 21.92], [0.662, 8.692, 21.986], [0.649, 1.124, 21.974], [0.654, 4.855, 21.949], [6.291, 9.028, 22.142], [6.283, 1.441, 22.167], [6.277, 5.214, 22.115], [3.015, 8.78, 22.819], [3.008, 1.228, 22.813], [2.983, 4.965, 22.806], [0.945, 6.879, 23.515], [0.939, 10.711, 23.565], [0.94, 3.09, 23.526], [5.687, 7.099, 24.217], [5.669, 10.922, 24.326], [5.669, 3.297, 24.269], [3.275, 6.773, 24.31], [3.286, 10.573, 24.361], [3.279, 3.022, 24.371], [7.272, 9.143, 24.426], [7.24, 1.53, 24.496], [7.273, 5.32, 24.393]]}}], "notes_on_the_results": {"notes": ["the search could add or remove atoms at the chemical potentials given, as if from a reservoir, and the interface energy includes what that gained; had the two crystals been their only source, with pure elements left over, the same cells would give 1.18 J/m², or less if those elements reacted in turn", "the calculated gap is 0.2 to 0.4 eV narrower than the measured one"]}, "run_times": ["structure search with the learned potential PET-MAD, 3 runs (85 to 199 atoms): 434 to 854 s each on 16 vCPUs (AMD EPYC).", "r²SCAN relaxation in our DFT code, 3 runs (85 to 199 atoms): 54 to 489 s each on 16 vCPUs (AMD EPYC, Intel Xeon).", "r²SCAN single point in our DFT code (85 atoms): 212 s on 16 vCPUs (AMD EPYC).", "r²SCAN single point in our DFT code (150 atoms): 203 s on 16 vCPUs (AMD EPYC).", "r²SCAN single point in our DFT code (199 atoms): 165 s on 60 vCPUs (AMD EPYC)."]}